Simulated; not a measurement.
{"formula": "Cs3Cd2Cl4F3", "space_group": "Imm2", "property": "electric field gradients and quadrupole couplings", "method": {"name": "r²SCAN+rVV10", "program": "dft", "known_error": "In our tests on 74 crystals, 83 quadrupole couplings of various elements lay typically 10% from the measured ones, and within 25% four times in five, though small ones can be far off."}, "notes": ["The gradients are for atoms at rest. Vzz is the tensor's principal value of largest size. A coupling is the size of eQVzz/h, for the isotope's tabulated quadrupole moment Q (Stone, IAEA, INDC(NDS)-0833, 2021). A site's number counts its element's sites in the structure's order.", "The remaining notes are on the crystal's structure and ground state.", "The gap of a halide in r²SCAN+rVV10 is typically 25 to 35% too narrow, by our tests."], "values": {"sites": {"Cs1": {"Vzz_1e21_V_per_m2": -4.41, "asymmetry": 0.74, "isotope": "133Cs", "quadrupole_coupling_size_MHz": 0.366, "highest_NQR_line_MHz": 0.074}, "Cs2": {"Vzz_1e21_V_per_m2": -1.87, "asymmetry": 0.44, "isotope": "133Cs", "quadrupole_coupling_size_MHz": 0.155, "highest_NQR_line_MHz": 0.033}, "Cd": {"Vzz_1e21_V_per_m2": 3.85, "asymmetry": 0.61}, "Cl1": {"Vzz_1e21_V_per_m2": 6.51, "asymmetry": 0.04, "Vzz_axis": "along b (towards a neighbouring Cd)", "isotope": "35Cl", "quadrupole_coupling_size_MHz": 12.9, "highest_NQR_line_MHz": 6.43}, "Cl2": {"Vzz_1e21_V_per_m2": 11.1, "asymmetry": 0.04, "Vzz_axis": "along c (towards a neighbouring Cd)", "isotope": "35Cl", "quadrupole_coupling_size_MHz": 21.9, "highest_NQR_line_MHz": 11.0}, "F1": {"Vzz_1e21_V_per_m2": 9.51, "asymmetry": 0.15}, "F2": {"Vzz_1e21_V_per_m2": 9.85, "asymmetry": 0.05}}}, "structure": {"cell": {"a": 4.504, "b": 26.572, "c": 5.227}, "sites": [["Cs", "2a", 0, 0, 0], ["Cs", "4d", 0, 0.1843, 0.0452], ["Cd", "4d", 0, 0.4157, 0.0436], ["Cl", "4d", 0, 0.3152, 0.0458], ["Cl", "4d", 0, 0.4091, 0.5469], ["F", "2b", 0, 0.5, 0.059], ["F", "4d", 0, 0.082, 0.5504]], "relaxed_in": "r²SCAN+rVV10", "starting_structure": "a calculated one from the Alexandria database"}, "ground_state": {"method": "r²SCAN+rVV10", "program": "dft", "energy_above_hull_meV_per_atom": 48, "magnetic_order": "none"}, "notes_on_the_results": {"notes": ["By Löwdin's projections, Cl1's p orbital along the axis of Vzz holds 1.81 electrons, and the two across it 1.85 each on average; Cl2's p orbital along the axis of Vzz holds 1.80 electrons, and the two across it 1.86 each on average. These counts move charge from anions to cations, so they compare only between sites with like neighbours, and to about 0.03 electron. In our tests an imbalance of under 0.2 electron followed the gradient poorly."]}, "run_times": {"this_property": ["r²SCAN+rVV10 single point with electric field gradients (12 atoms, 128 k-points): 75 s on 4 vCPUs (Intel Xeon).", "r²SCAN+rVV10 single point (12 atoms, 128 k-points): 74 s on 4 vCPUs (Intel Xeon).", "Together these used 9.9 vCPU-minutes."]}}